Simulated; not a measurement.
{"formula": "V2AlC", "space_group": "P6_3/mmc", "property": "relaxed structure and ground state", "method": {"name": "optB86b-vdW", "program": "VASP 6.6.1", "in_general": "The crystal is relaxed with density functional theory in VASP, a plane-wave PAW code, using optB86b-vdW, a nonlocal van der Waals functional, with spin. DFT starts from a learned potential's guess (PET-MAD or PET-OMat) where that lies near the starting structure, and from the starting structure too where the guess goes far. A few collinear magnetic orders are tried wherever a moment survives, and the relaxation keeps the starting symmetry unless such an order lowers it. All this is at 0 K, for perfectly ordered crystals, without zero-point energy, spin–orbit coupling or a Hubbard U. VASP gives the energies, forces and stresses, and our own optimiser moves the atoms and the cell, with the stress corrected for the finite cutoff."}, "values": {"volume_Å3_per_atom": 11.85, "density_g_per_cm3": 4.94, "formation_energy_eV_per_atom": -0.56, "band_gap_eV": 0.0, "magnetic_order": "none"}, "structure": {"cell": {"a": 2.893, "c": 13.076}, "sites": [["V", "4f", "1/3", "2/3", 0.5856], ["Al", "2c", "1/3", "2/3", 0.25], ["C", "2a", 0, 0, 0]], "relaxed_in": "optB86b-vdW", "starting_structure": "a calculated one from the Materials Project", "before_relaxation": {"space_group": "P6_3/mmc", "cell": {"a": 2.888, "c": 13.105}, "sites": [["V", "4f", "1/3", "2/3", 0.5864], ["Al", "2c", "1/3", "2/3", 0.25], ["C", "2a", 0, 0, 0]]}}, "notes_on_the_results": {"notes": ["Relaxed V₂AlC: space group P6_3/mmc, 8 atoms in the primitive cell, 11.85 Å³ per atom, 4.94 g/cm³", "Neighbours: V has 3 C at 2.01 Å, 3 Al at 2.72 Å and 9 V (3 at 2.79 and 6 at 2.89 Å). Al has 6 V at 2.72 Å and 6 Al at 2.89 Å [anticuboctahedron]. C has 6 V at 2.01 Å [CV₆ octahedron].", "Formation energy: −0.560 eV per atom, from bcc V (space group Im-3m), fcc Al (space group Fm-3m) and graphite (space group P6_3/mmc).", "Magnetism: no moments. No lower state came from starting with parallel or opposed spins.", "Band gap (optB86b-vdW): none, so it is a metal. The density of states at the Fermi level, averaged over about 0.1 eV, is 0.60 per eV per atom."]}, "run_times": {"this_calculation": ["VASP, optB86b-vdW single point, 10 runs (8 atoms): from 38 s (432 k-points, light settings) to 83 s (363 k-points, spin-polarised, light settings) on 16 vCPUs, summing to 10 min.", "VASP, optB86b-vdW single point, 2 runs (16 atoms, 216 k-points, spin-polarised, light settings): 2.1 to 2.4 min each on 32 vCPUs.", "The learned potential PET-OMat, finite-difference Hessian to precondition DFT's relaxation (8 atoms): 8 s on 4 vCPUs (AMD EPYC).", "VASP, optB86b-vdW relaxation (8 atoms, 300 k-points, 3 steps): 2.1 min on 16 vCPUs (Intel Xeon).", "VASP, optB86b-vdW single point with band energies (8 atoms, 588 k-points, bands at 111 k-points): 94 s on 16 vCPUs (Intel Xeon).", "Together these used 6.1 vCPU-hours."]}}